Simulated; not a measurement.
{"material": "Au(111) on Ta₂C(01−11) (anti-CdI₂ structure)", "family": "metal films on conducting carbides and nitrides", "design": {"metal": "Au(111)", "substrate": "Ta2C(01-11)"}, "interface": "Au(111) on Ta₂C(01−11) (anti-CdI₂ structure)", "metal_structure": "fcc", "model": "A clean film on a clean face, at 0 K. It is strained to a common cell with at least six of its atoms to a layer, and never to a smaller one or a multiple of that, even where the two lattices match, so it usually meets the face at many different sites. The work of adhesion is the work to part them, or twice the metal's surface energy if that is less. The contact angle follows from it by the Young–Dupré equation.", "method": "r²SCAN+rVV10 with PAW at 450 eV, in the DFT code. The learned potential PET-MAD searched for the face's reconstruction and the film's placing, and DFT relaxed the lowest that it found, with the ceramic's lower half held and the film's outer layers rigid. There is no dipole correction. Each material's crystal and surface energy, and an insulator's band edges, were calculated once beforehand, and aren't among this design's timed runs.", "check_against_measurements": {"summary": "The work of adhesion was compared with published wetting, mostly read at second hand (Samsonov 1980, Xiao 1996, Nicholas 1998, Frage 2002, and others). Nearly all is of liquid drops, whose works were divided by 0.78, the median ratio of the liquids' measured tensions to the calculated surface energies. Only six pairs on these crystals were scored, too few for a verdict. Changes between Ag, Cu, Co and Ni on TiN were 0.89 J/m² off, against 1.68 for predicting none. The one change of substrate was 2.7 J/m² off, against a single doubtful angle for Co on ZrN, so the least change is supported only for a change of metal. On TiN and TiC, Ag, Cu, Co and Sn came out 0.5 to 1.2 J/m² too high. Pairs that reacted in the laboratory or were disputed were left out, though some are allowed here, such as Co on TiC. The angle was not scored, and the height is unchecked. Those six are all on the rock salt structure. Two that were found later, Cu on Mo₂C and Ag on Ti₂SnC, were missed by 0.1 and 0.2 J/m². The second was calculated to wet fully, so its value is just twice silver's surface energy. The other structures are unchecked, as are films of Sb, Bi and compounds.", "properties": {"work of adhesion": {"bar": "missed, with an error in a change of 1.30 J/m² where at most 0.45 was allowed, on 4 independent changes where 8 were needed", "least_change_taken_as_resolved": "1.5 J/m²"}}}, "caution": "Some of these results are doubtful; see the notes after them.", "work_of_adhesion_J_per_m2": 2.45, "work_to_part_J_per_m2": 2.92, "work_to_part_before_sides_relax_J_per_m2": 3.4, "work_to_part_by_PET_MAD_J_per_m2": 2.42, "given_back_as_sides_relax_J_per_m2": {"film": 0.27, "ceramic": 0.21}, "contact_angle_degrees": 0, "metal_surface_energy_J_per_m2": 1.22, "ceramic_surface_energy_mean_of_both_faces_J_per_m2": 3.0, "first_layer_above_highest_ceramic_atom_angstrom": 2.2, "first_layer_to_nearest_ceramic_atom": {"Au–Ta": {"least_angstrom": 2.68, "mean_angstrom": 2.84, "film_atoms": 14, "film_atoms_near_the_least": 13, "near_means_within_angstrom": 0.35}, "Au–C": {"least_angstrom": 2.41, "mean_angstrom": 3.1, "film_atoms": 14, "film_atoms_near_the_least": 4, "near_means_within_angstrom": 0.35}}, "in_the_top_angstrom_of_a_cell_of_the_bare_face": "1 C and 2 Ta", "area_angstrom2": 104.6, "film_principal_strains": [0.0316, -0.0054], "angle_as_laid_between_film_shortest_in_plane_bond_and_face_shortest_repeat_degrees": 15.6, "k_mesh": [4, 2, 1], "crystals": ["Ta₂C is indexed in P-3m1, with a = 3.103 Å, c = 4.933 Å, as DFT relaxed it. It started from the Crystallography Open Database's entry 8101059, which PET-MAD relaxed first."], "structure_relaxed_by_PET_MAD": {"cell_angstrom": [[1.551, 5.617, 0.0], [-17.066, 5.617, 0.0], [0.0, 0.0, 27.934]], "elements": ["Ta", "Ta", "Ta", "Ta", "Ta", "Ta", "C", "C", "C", "C", "C", "C", "Ta", "Ta", "Ta", "Ta", "Ta", "Ta", "Ta", "Ta", "Ta", "Ta", "Ta", "Ta", "C", "C", "C", "C", "C", "C", "Ta", "Ta", "Ta", "Ta", "Ta", "Ta", "Ta", "Ta", "Ta", "Ta", "Ta", "Ta", "C", "C", "C", "C", "C", "C", "Ta", "Ta", "Ta", "Ta", "Ta", "Ta", "Ta", "Ta", "Ta", "Ta", "Ta", "Ta", "C", "C", "C", "C", "C", "C", "Ta", "Ta", "Ta", "Ta", "Ta", "Ta", "Au", "Au", "Au", "Au", "Au", "Au", "Au", "Au", "Au", "Au", "Au", "Au", "Au", "Au", "Au", "Au", "Au", "Au", "Au", "Au", "Au", "Au", "Au", "Au", "Au", "Au", "Au", "Au", "Au", "Au", "Au", "Au", "Au", "Au", "Au", "Au", "Au", "Au", "Au", "Au", "Au", "Au", "Au", "Au", "Au", "Au", "Au", "Au", "Au", "Au", "Au", "Au", "Au", "Au", "Au", "Au"], "positions_angstrom": [[-12.411, 6.671, 5.564], [-9.308, 6.671, 5.564], [-6.205, 6.671, 5.564], [-3.102, 6.671, 5.564], [-15.514, 6.671, 5.564], [-1.551, 1.054, 5.564], [-13.962, 8.163, 5.5], [-10.86, 8.163, 5.5], [-7.757, 8.163, 5.5], [-6.205, 2.546, 5.5], [0.0, 2.546, 5.5], [-3.103, 2.546, 5.5], [-12.411, 9.642, 5.847], [-10.86, 4.025, 5.847], [-7.757, 4.025, 5.847], [-4.654, 4.025, 5.847], [-15.514, 9.642, 5.847], [-1.551, 4.025, 5.847], [-13.963, 7.942, 7.819], [-10.86, 7.942, 7.819], [-7.757, 7.942, 7.819], [-6.206, 2.325, 7.819], [-0.0, 2.325, 7.819], [-3.103, 2.325, 7.819], [-12.411, 9.474, 7.987], [-10.86, 3.856, 7.987], [-7.757, 3.856, 7.987], [-4.654, 3.856, 7.987], [-15.514, 9.474, 7.987], [-1.551, 3.856, 7.987], [-15.514, 5.385, 8.174], [-12.411, 5.385, 8.174], [-9.308, 5.385, 8.174], [-6.206, 5.385, 8.174], [0.0, 5.385, 8.174], [-3.103, 5.385, 8.174], [-12.412, 9.254, 10.194], [-10.867, 3.628, 10.187], [-7.768, 3.615, 10.194], [-4.656, 3.613, 10.195], [-15.51, 9.258, 10.197], [-1.546, 3.628, 10.198], [-15.506, 5.173, 10.385], [-12.411, 5.162, 10.395], [-9.316, 5.151, 10.384], [-6.213, 5.14, 10.381], [0.002, 5.16, 10.399], [-3.108, 5.144, 10.389], [-13.953, 6.702, 10.505], [-10.866, 6.685, 10.507], [-7.767, 6.671, 10.498], [-4.666, 6.665, 10.505], [0.001, 1.075, 10.503], [-3.108, 1.054, 10.509], [-13.942, 10.671, 12.556], [-12.418, 5.009, 12.57], [-9.33, 5.004, 12.565], [-6.23, 4.982, 12.558], [0.028, 5.023, 12.599], [-3.108, 4.985, 12.574], [-13.939, 6.564, 12.681], [-10.857, 6.513, 12.696], [-7.767, 6.468, 12.701], [-4.684, 6.445, 12.703], [0.014, 0.932, 12.681], [-1.572, 6.472, 12.698], [-12.37, 7.991, 12.935], [-9.271, 7.956, 12.856], [-6.214, 7.932, 12.881], [-4.699, 2.288, 12.877], [-15.505, 7.989, 12.893], [-1.591, 2.32, 12.874], [-24.653, 14.836, 14.979], [-26.615, 17.07, 15.175], [-18.934, 14.718, 14.968], [-21.775, 14.784, 14.954], [-25.382, 12.028, 15.228], [-27.498, 14.324, 15.177], [-12.387, 10.617, 15.117], [-14.389, 12.607, 15.472], [-16.195, 14.913, 15.071], [-19.917, 11.891, 15.321], [-22.639, 11.978, 15.232], [-11.651, 13.423, 15.512], [-15.08, 9.841, 15.002], [-17.147, 12.077, 15.369], [-23.868, 13.35, 17.542], [-25.937, 15.376, 17.584], [-18.822, 12.351, 17.771], [-20.97, 14.21, 17.59], [-23.087, 16.115, 17.53], [-26.744, 12.578, 17.623], [-11.753, 8.996, 17.721], [-13.886, 10.982, 17.695], [-16.007, 13.153, 17.733], [-18.056, 15.162, 17.593], [-21.749, 11.381, 17.735], [-11.002, 11.757, 17.684], [-13.163, 13.86, 17.777], [-16.74, 10.304, 17.625], [-23.393, 11.807, 20.067], [-25.499, 13.813, 20.067], [-18.406, 10.603, 20.067], [-20.512, 12.609, 20.067], [-22.617, 14.615, 20.067], [-24.723, 16.621, 20.067], [-11.314, 7.393, 20.067], [-13.42, 9.399, 20.067], [-15.525, 11.406, 20.067], [-17.631, 13.412, 20.067], [-19.736, 15.418, 20.067], [-10.539, 10.202, 20.067], [-12.644, 12.208, 20.067], [-14.75, 14.214, 20.067], [-24.28, 15.016, 22.434], [-26.385, 17.023, 22.434], [-19.293, 13.813, 22.434], [-21.398, 15.819, 22.434], [-25.055, 12.208, 22.434], [-27.161, 14.214, 22.434], [-12.201, 10.603, 22.434], [-14.306, 12.609, 22.434], [-16.412, 14.615, 22.434], [-20.069, 11.004, 22.434], [-22.174, 13.01, 22.434], [-11.425, 13.412, 22.434], [-15.082, 9.801, 22.434], [-17.188, 11.807, 22.434]]}, "structure_relaxed_by_DFT": {"cell_angstrom": [[1.551, 5.617, 0.0], [-17.066, 5.617, 0.0], [0.0, 0.0, 27.934]], "elements": ["Ta", "Ta", "Ta", "Ta", "Ta", "Ta", "C", "C", "C", "C", "C", "C", "Ta", "Ta", "Ta", "Ta", "Ta", "Ta", "Ta", "Ta", "Ta", "Ta", "Ta", "Ta", "C", "C", "C", "C", "C", "C", "Ta", "Ta", "Ta", "Ta", "Ta", "Ta", "Ta", "Ta", "Ta", "Ta", "Ta", "Ta", "C", "C", "C", "C", "C", "C", "Ta", "Ta", "Ta", "Ta", "Ta", "Ta", "Ta", "Ta", "Ta", "Ta", "Ta", "Ta", "C", "C", "C", "C", "C", "C", "Ta", "Ta", "Ta", "Ta", "Ta", "Ta", "Au", "Au", "Au", "Au", "Au", "Au", "Au", "Au", "Au", "Au", "Au", "Au", "Au", "Au", "Au", "Au", "Au", "Au", "Au", "Au", "Au", "Au", "Au", "Au", "Au", "Au", "Au", "Au", "Au", "Au", "Au", "Au", "Au", "Au", "Au", "Au", "Au", "Au", "Au", "Au", "Au", "Au", "Au", "Au", "Au", "Au", "Au", "Au", "Au", "Au", "Au", "Au", "Au", "Au", "Au", "Au"], "positions_angstrom": [[-12.411, 6.671, 5.564], [-9.308, 6.671, 5.564], [-6.205, 6.671, 5.564], [-3.102, 6.671, 5.564], [-15.514, 6.671, 5.564], [-1.551, 1.054, 5.564], [-13.962, 8.163, 5.5], [-10.86, 8.163, 5.5], [-7.757, 8.163, 5.5], [-6.205, 2.546, 5.5], [0.0, 2.546, 5.5], [-3.103, 2.546, 5.5], [-12.411, 9.642, 5.847], [-10.86, 4.025, 5.847], [-7.757, 4.025, 5.847], [-4.654, 4.025, 5.847], [-15.514, 9.642, 5.847], [-1.551, 4.025, 5.847], [-13.963, 7.942, 7.819], [-10.86, 7.942, 7.819], [-7.757, 7.942, 7.819], [-6.206, 2.325, 7.819], [-0.0, 2.325, 7.819], [-3.103, 2.325, 7.819], [-12.411, 9.474, 7.987], [-10.86, 3.856, 7.987], [-7.757, 3.856, 7.987], [-4.654, 3.856, 7.987], [-15.514, 9.474, 7.987], [-1.551, 3.856, 7.987], [-15.514, 5.385, 8.174], [-12.411, 5.385, 8.174], [-9.308, 5.385, 8.174], [-6.206, 5.385, 8.174], [0.0, 5.385, 8.174], [-3.103, 5.385, 8.174], [-12.415, 9.257, 10.168], [-10.87, 3.63, 10.165], [-7.769, 3.619, 10.166], [-4.662, 3.619, 10.165], [-15.514, 9.257, 10.172], [-1.551, 3.63, 10.168], [-15.515, 5.184, 10.349], [-12.417, 5.175, 10.364], [-9.321, 5.163, 10.352], [-6.22, 5.153, 10.35], [-0.006, 5.168, 10.366], [-3.116, 5.154, 10.358], [-13.962, 6.722, 10.489], [-10.874, 6.704, 10.494], [-7.771, 6.691, 10.477], [-4.672, 6.683, 10.482], [-0.009, 1.1, 10.48], [-3.12, 1.072, 10.482], [-13.962, 10.675, 12.502], [-12.43, 5.012, 12.525], [-9.33, 5.0, 12.504], [-6.239, 4.983, 12.501], [0.026, 5.024, 12.55], [-3.111, 4.978, 12.523], [-13.96, 6.559, 12.662], [-10.873, 6.495, 12.711], [-7.779, 6.451, 12.705], [-4.699, 6.427, 12.697], [0.001, 0.921, 12.657], [-1.583, 6.452, 12.672], [-12.383, 7.994, 12.925], [-9.289, 7.95, 12.858], [-6.236, 7.933, 12.863], [-4.72, 2.281, 12.858], [-15.52, 7.996, 12.896], [-1.614, 2.318, 12.855], [-24.683, 14.871, 14.932], [-26.5, 17.295, 15.074], [-18.954, 14.708, 14.919], [-21.807, 14.818, 14.908], [-25.23, 12.027, 15.149], [-27.51, 14.574, 15.068], [-12.425, 10.796, 15.021], [-14.384, 12.691, 15.472], [-16.194, 14.94, 15.001], [-19.808, 11.833, 15.25], [-22.496, 11.97, 15.14], [-11.609, 13.515, 15.486], [-15.067, 9.874, 14.959], [-17.087, 12.102, 15.337], [-23.801, 13.366, 17.415], [-25.87, 15.416, 17.454], [-18.79, 12.369, 17.661], [-20.909, 14.223, 17.474], [-23.018, 16.114, 17.416], [-26.674, 12.62, 17.484], [-11.683, 9.014, 17.611], [-13.842, 10.951, 17.571], [-16.004, 13.169, 17.651], [-18.023, 15.19, 17.474], [-21.703, 11.392, 17.629], [-10.937, 11.754, 17.542], [-13.144, 13.86, 17.694], [-16.708, 10.302, 17.521], [-23.386, 11.807, 19.884], [-25.492, 13.814, 19.884], [-18.4, 10.604, 19.884], [-20.505, 12.61, 19.884], [-22.61, 14.616, 19.884], [-24.716, 16.622, 19.884], [-11.307, 7.394, 19.884], [-13.413, 9.4, 19.884], [-15.518, 11.406, 19.884], [-17.624, 13.412, 19.884], [-19.729, 15.418, 19.884], [-10.532, 10.202, 19.884], [-12.637, 12.209, 19.884], [-14.743, 14.215, 19.884], [-24.273, 15.017, 22.252], [-26.378, 17.023, 22.252], [-19.286, 13.814, 22.252], [-21.392, 15.82, 22.252], [-25.048, 12.209, 22.252], [-27.154, 14.215, 22.252], [-12.194, 10.604, 22.252], [-14.299, 12.61, 22.252], [-16.405, 14.616, 22.252], [-20.062, 11.005, 22.252], [-22.167, 13.011, 22.252], [-11.418, 13.412, 22.252], [-15.075, 9.801, 22.252], [-17.181, 11.807, 22.252]]}, "work_of_adhesion_is_capped": "The calculated work to part is larger than the metal's own work of cohesion, so the work of adhesion is the latter. The work to part is the interface's, and a margin of under about 0.1 J/m² doesn't settle which would break first.", "notes_on_the_results": {"warnings": ["The first layer's atoms have moved sideways against one another by 0.6 Å in rms, so that layer has turned or rearranged under the rest of the film, and the results are for that structure. In PET-MAD this placing takes 2.42 J/m² to part, against a median of 2.41 for all 16."]}, "run_times": ["search of a film's placings with PET-MAD (128 atoms): 86 s on 16 vCPUs (AMD EPYC).", "r²SCAN+rVV10 relaxation of a slab, 5 runs (56 to 128 atoms): 27 to 953 s each on 16 vCPUs (AMD EPYC)."]}